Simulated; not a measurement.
{"formula": "Ba2ZnF6", "space_group": "I4/mmm", "property": "spin–orbit splittings at the band edges", "method": {"name": "r²SCAN with spin–orbit coupling", "program": "dft", "known_error": "In our tests on 11 semiconductors with no atom heavier than tellurium, r²SCAN's split-off energies were typically 5% under the measured ones (in Carrier and Wei, arXiv:cond-mat/0403409), while its gaps are usually too narrow, and its spin splittings have had only one test against measurement (Sakano et al., arXiv:1205.3005)."}, "notes": ["The bands, and so the gap, were made self-consistent with spin–orbit coupling, with no atom moved.", "The crystal has an inversion, which with time reversal keeps every level twofold, so no band's spins are split.", "Coordinates of k are in the reciprocal axes of the conventional cell.", "The remaining notes are on the crystal's structure and ground state.", "The gap of a halide in r²SCAN is typically 25 to 35% too narrow, by our tests."], "structure": {"cell": {"a": 4.123, "c": 15.961}, "sites": [["Ba", "4e", 0, 0, 0.3496], ["Zn", "2a", 0, 0, 0], ["F", "4c", 0, 0.5, 0], ["F", "4d", 0, 0.5, 0.25], ["F", "4e", 0, 0, 0.1212]], "relaxed_in": "r²SCAN", "starting_structure": "a calculated one from the Materials Project"}, "values": {"r²SCAN_gap_without_the_coupling_eV": 5.71, "r²SCAN_gap_with_the_coupling_eV": 5.71, "valence_top_at": "zone-boundary point k = (0.5, 0.5, 0)", "conduction_bottom_at": "Γ", "valence_spin_splitting_meV": 0, "valence_spin_splitting_coefficient_α_eV_Å": 0, "conduction_spin_splitting_meV": 0, "conduction_spin_splitting_coefficient_α_eV_Å": 0}, "ground_state": {"method": "r²SCAN", "program": "dft", "energy_above_hull_meV_per_atom": 4, "magnetic_order": "none"}, "notes_on_the_results": {"notes": ["Without the coupling, neither edge is a threefold level that lies clear of the other bands, so no split-off energy is given."]}, "run_times": {"this_property": ["r²SCAN+SOC single point with band energies (9 atoms, 64 k-points, with a search for the band edges): 26 s on 16 vCPUs (AMD EPYC)."]}}